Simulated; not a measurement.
{"property": "XPS core-level shifts at a defect", "host": "zinc-blende AlAs", "formula": "AlAs", "space_group": "F-43m", "defect": "Te on a site of As", "symbol": "Te_As(+1)", "charge": 1, "series": ["Core-level shifts of the host's atoms around a guest on a site of As in zinc-blende AlAs"], "method": "Every value is calculated by DFT, and not measured, in the plane-wave PAW program VASP 6.6.1. The cell has 216 sites, on a lattice from r²SCAN in our DFT code, with one mean-value k-point, a cutoff of 320 eV and the PAW files Al_GW, As_GW and Te_GW. The start is the lowest state of this charge in an earlier search of many sites, shapes and spins, in r²SCAN and HSE06. Its relaxation is in the meta-GGA r²SCAN, as a closed shell. That state's bonds, charges and core levels are used to choose at most three atoms, within 5.5 Å of the defect. On that structure, r²SCAN, the screened hybrid HSE06 and the GGA PBEsol give each one's binding energy as the difference of two total energies (ΔSCF), without and with a whole core hole. Its electron leaves the cell, the valence electrons relax, and the atoms and the other core electrons are held. The hole has no spin, and there is no spin–orbit coupling. Such an energy holds a constant of the PAW file, so only its shift is given, from a reference in the same supercell. Our own code aligns each cell with the perfect one by its far atoms' core levels, and takes out the potential of a charged defect's images, as Kumagai and Oba's point charges (Phys. Rev. B 89, 195205) in the crystal's calculated static permittivity. Bader charges are from critic2, with the smooth valence density summed in the whole density's basins, so they can differ from all-electron ones. The warm-ups start from neutral atoms' density, which in a charged cell draws a harmless warning from VASP's mixer (BRMIX).", "definitions": "A positive shift is to a higher binding energy. It's that between two peaks of one sample, with one Fermi level, in the limit of few defects. A defect that moves the Fermi level also moves all the peaks together, which isn't counted. A charged defect's own potential is counted, with no screening by free carriers or by a nearby defect of the other sign. The initial-state part is from the Kohn–Sham core level in the ground state, and the screening part is the rest, which is negative where the electrons screen the hole better than at the reference. The final state is the one that an SCF with a closed shell reached, and there are no satellites, widths or intensities. Few atoms lie beside a dilute defect, so a shift doesn't show that its peak could be seen. A small v is a vacancy.", "lab_check": "This method missed its lab check, whose mark was a mean miss of 25%. On 36 shifts of a host's atom with one or two known bonds changed, r²SCAN's mean miss was 0.63 eV, or 56% of the measured shifts' mean size (59% in HSE06 and 52% in PBEsol). Of the 34 that were measured at 0.3 eV or more, it gave 33 the right sign and 1 almost no shift, but it gave the smaller shift of Si–H in silicon the wrong sign. All are lines of O, C, Si, Ge or As, so no metal's line was checked, and none was measured at a lone defect in a bulk crystal. They are of the same bond at a surface, at an interface or in a film, where its strain, screening and charge differ. Our shift was too large in 13 of the 14 where our defect was charged (mostly O–H), and too small in 15 of the 22 where it was neutral. On 6 shifts between two forms of a guest, mostly in heavily doped or implanted samples, r²SCAN's mean miss was 2.55 eV (89%), with every sign right. Most of that miss is from two shifts in SiO₂ between forms of opposite charge, which it made about 2.5 times too large.", "known_error": "In our tests in r²SCAN, a cell about twice as large moved 35 shifts at 16 charged defects by a mean 0.02 eV (1.5% of their mean size) and at most 0.08, and 12 shifts at 6 neutral ones by a mean 0.04 eV (6%) and at most 0.15, at a deep defect in silicon. A cutoff of 600 eV with harder PAW files for the light elements moved 20 shifts by a mean 0.01 eV (0.7%). Like atoms' core levels in the perfect cells differ by up to 0.04 eV, and mostly by under 0.01, so a shift of under 0.1 eV means little. Searching 61 defects again, with three times the random moves, found a lower state at 7 of their 183 stable charges (4%).", "notes": ["Te's own line isn't given, as this defect is the reference for Te's other forms in this crystal.", "With one k-point, atoms that should be alike beside a deep defect in silicon can differ in their places and shifts, and the most shifted of them is the one given. This host has shown the same error.", "In our tests on a few gas molecules, the frozen core of this PAW file for Al put two Al 2p shifts a mean 0.15 eV (12%) off all-electron ΔSCF's in PySCF.", "This PAW file for As freezes the shallow 3d shell that holds the hole, which can put its shifts off, above all beside O or F. "], "lines": [{"line": "Al 2p", "atom": "Al3", "which": "the Al whose bonds the defect changes most, or one of several such, which is on or near a site of its own, 2.7 Å from the nearest part of the defect", "neighbours_in_r²SCAN": "3 As at 2.43 Å and 1 Te at 2.69 Å", "Bader_charge_in_r²SCAN_e": 1.97, "against": "the line of Al in the perfect crystal", "shift_eV": {"r²SCAN": 0.57, "HSE06": 0.58, "PBEsol": 0.53}, "agreement_between_methods": "The three methods agree on the sign. They span 0.05 eV, or 9% of their mean size.", "parts_in_r²SCAN_eV": {"initial_state": 0.57, "screening": 0.0}, "alignment_and_images_included_in_r²SCAN_eV": 0.26, "reference_sites_in_r²SCAN": [{"neighbours": "4 As at 2.46 Å", "Bader_charge_e": 1.99}]}, {"line": "As 3d", "atom": "As17", "which": "of the As at and around the defect, the one with the largest initial-state shift, which is on or near a site of its own, 4.1 Å from the nearest part of the defect", "neighbours_in_r²SCAN": "4 Al at 2.43 to 2.46 Å", "Bader_charge_in_r²SCAN_e": -1.99, "against": "the line of As in the perfect crystal", "shift_eV": {"r²SCAN": 0.36, "HSE06": 0.35, "PBEsol": 0.33}, "agreement_between_methods": "The three methods agree on the sign. They span 0.03 eV, or 9% of their mean size.", "parts_in_r²SCAN_eV": {"initial_state": 0.35, "screening": 0.01}, "alignment_and_images_included_in_r²SCAN_eV": 0.25, "reference_sites_in_r²SCAN": [{"neighbours": "4 Al at 2.46 Å", "Bader_charge_e": -1.99}]}], "structure_in_r²SCAN": {"shape": "One Te lies on a 4-fold site of As, with 4 Al at 2.69 Å.", "largest_force_eV_per_Å": 0.02, "triplet_above_the_closed_shell_at_this_structure_and_k_point_eV": 2.05, "nearest_and_most_shifted_atoms": {"columns": "atom, x, y and z (Å from the defect's middle), Bader charge (e), and initial-state shift (eV; Al 2p and As 3d) from its own site in the perfect crystal, or for one of the defect's own atoms from its reference", "rows": ["Te1 0.000 0.000 0.000 -1.42 –", "Al2 1.550 -1.550 1.551 +1.98 +0.57", "Al3 -1.551 1.551 1.550 +1.97 +0.57", "Al4 1.550 1.552 -1.551 +1.97 +0.57", "Al5 -1.552 -1.550 -1.551 +1.97 +0.57", "As6 2.865 -0.014 -2.866 -1.99 +0.35", "As7 0.014 -2.866 -2.866 -1.99 +0.35", "As8 2.866 0.014 2.867 -1.99 +0.35", "As9 -0.014 -2.866 2.867 -1.99 +0.35", "As10 2.867 -2.867 -0.013 -1.99 +0.35", "As11 2.867 2.867 0.014 -1.99 +0.35", "As12 -2.867 -2.867 0.014 -1.99 +0.35", "As13 -2.867 2.867 -0.014 -1.99 +0.35", "As14 0.014 2.868 2.867 -1.99 +0.35", "As15 -2.868 -0.014 2.867 -1.99 +0.35", "As16 -0.015 2.868 -2.867 -1.99 +0.35", "As17 -2.868 0.015 -2.867 -1.99 +0.35"]}, "primitive_cell_Å": ["2.8394 -2.8394 0.0000", "-2.8394 0.0000 -2.8393", "2.8394 2.8394 0.0000"], "supercell_matrix": [[-3, -6, -3], [-3, 0, 3], [-3, 0, -3]], "nearest_image_Å": 17}, "run_times": ["r²SCAN relaxation in VASP, with core levels and a triplet's single point (216 atoms): 1,161 s on 16 vCPUs (AMD EPYC).", "r²SCAN relaxation of the perfect cell in VASP, with core levels (216 atoms): 472 s on 16 vCPUs (AMD EPYC).", "r²SCAN single point in VASP, and its Bader charges in critic2, 2 runs (216 atoms): 317 to 391 s each on 16 vCPUs (AMD EPYC).", "r²SCAN single points without a core hole and with each, in VASP, from a semilocal warm-up, 3 runs (216 atoms): 641 to 888 s each on 16 vCPUs (AMD EPYC, Intel Xeon).", "HSE06 single point without a core hole, in VASP, from a semilocal warm-up, 2 runs (216 atoms): 947 to 1,480 s each on 16 vCPUs (AMD EPYC).", "HSE06 single point with a core hole, in VASP, from a semilocal warm-up, 4 runs (216 atoms): 1,443 to 1,848 s each on 16 vCPUs (AMD EPYC).", "PBEsol single points without a core hole and with each, in VASP, from a semilocal warm-up, 3 runs (216 atoms): 235 to 617 s each on 16 vCPUs (AMD EPYC).", "PBEsol single point without a core hole, in VASP, from a semilocal warm-up (216 atoms): 310 s on 16 vCPUs (AMD EPYC)."]}